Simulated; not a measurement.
{"formula": "VMoRh3", "space_group": "C2/c", "property": "relaxed structure and formation energy", "method": {"name": "r²SCAN", "program": "dft", "known_error": "On alloys and other crystals with few anions or none in our tests, it missed measured formation enthalpies by 0.05 eV per atom and volumes by 1.5% on average. Its competing phases and elements may have used any of our builds. Put on one zero, their energies agreed within 0.13 meV per atom in nine of ten, but about one magnetic run in fifty ended in another state."}, "notes": ["A learned potential took the relaxation's first steps, and DFT finished it. No distortion of lower symmetry was looked for, except any that an order of spins or orbitals brings, so the crystal may be unstable against one.", "The hull is built from a list of measured and predicted phases of these elements, in the same method. Most of those were relaxed by a learned potential and then loosely by DFT, which in a few left the potential's cell as it was.", "In our tests the cohesive energies of 22 transition metals missed by 0.4 eV per atom on average, and a compound carries its elements' errors in proportion.", "The states at the Fermi level are averaged over about 0.1 eV.", "A label such as Rh1 counts that element's sites, in the structure's order.", "The formation energy is relative to bcc V, bcc Mo and fcc Rh.", "Our list of phases has no other structure of this formula, so none was compared."], "values": {"formation_energy_eV_per_atom": -0.265, "energy_above_hull_meV_per_atom": 75, "cohesive_energy_eV_per_atom": 5.59, "band_gap_eV": 0.0, "states_at_fermi_level_per_eV_per_atom": 0.94, "unenhanced_sommerfeld_coefficient_mJ_per_K2_per_mol_of_atoms": 2.22, "density_g_per_cm3": 10.83, "volume_Å3_per_atom": 13.97, "magnetic_order": "none", "dimensions_of_bonding": 3, "is_polar": false, "nearest_neighbours_Å": {"V–Rh": 2.61, "Mo–Rh": 2.64, "Rh–Rh": 2.7}, "neighbours": {"V": "9 Rh at 2.61 to 2.74 Å and 3 Mo (2 at 2.72 and 1 at 2.89 Å) [cuboctahedron]", "Mo": "9 Rh (4 at 2.64, 4 at 2.71 and 1 at 2.77 Å) and 3 V (2 at 2.72 and 1 at 2.89 Å) [cuboctahedron]", "Rh1": "2 V at 2.62 Å, 3 Mo (2 at 2.64 and 1 at 2.77 Å) and 7 Rh at 2.70 to 2.75 Å [cuboctahedron]", "Rh2": "4 Rh (2 at 2.70 and 2 at 2.72 Å), 4 Mo at 2.71 Å and 4 V at 2.74 Å [cuboctahedron]", "Rh3": "3 V (2 at 2.61 and 1 at 2.72 Å), 2 Mo at 2.64 Å and 7 Rh (1 at 2.70, 2 at 2.72 and 4 at 2.75 Å) [cuboctahedron]"}, "shortest_distances_of_other_pairs_Å": {"Mo–Mo": 3.93}, "lowest_mixture_of_other_formulas": [{"formula": "VRh3", "space_group": "P6_3/mmc", "share_of_atoms": 0.8, "formation_energy_eV_per_atom": -0.424, "structure_is_from": "the Materials Project"}, {"formula": "Mo", "share_of_atoms": 0.2}], "energy_above_that_mixture_meV_per_atom": 75}, "structure": {"cell": {"a": 4.618, "b": 13.774, "c": 4.616, "beta": 107.95}, "sites": [["V", "4e", 0, 0.1432, 0.25], ["Mo", "4e", 0, 0.3529, 0.25], ["Rh", "4e", 0, 0.5538, 0.25], ["Rh", "4e", 0, 0.7501, 0.25], ["Rh", "4e", 0, 0.9458, 0.25]], "relaxed_in": "r²SCAN", "before_relaxation": {"source": "a calculated one from the Alexandria database", "space_group": "C2/c", "cell": {"a": 4.662, "b": 13.878, "c": 4.656, "beta": 107.88}, "sites": [["V", "4e", 0, 0.1435, 0.25], ["Mo", "4e", 0, 0.3526, 0.25], ["Rh", "4e", 0, 0.5537, 0.25], ["Rh", "4e", 0, 0.7501, 0.25], ["Rh", "4e", 0, 0.9458, 0.25]]}}, "notes_on_the_results": {"notes": ["The VRh₃ in the mixture lies 9 meV per atom below a measured form, which is in space group Pm-3m (COD 1523066).", "No lower state came from starting with parallel or opposed spins."]}, "run_times": {"relaxation_and_ground_state": ["The learned potential PET-OMat, first guess at the structure, which DFT may not use (10 atoms): 7 s on 4 vCPUs (Intel Xeon).", "r²SCAN single point, 3 runs (10 atoms): from 14 s (384 k-points, light settings) to 45 s (60 k-points, spin-polarised) on 4 vCPUs, summing to 88 s.", "r²SCAN single point, 17 runs: from 11 s (10 atoms, 336 k-points, spin-polarised, light settings) to 1.8 min (20 atoms, 192 k-points, spin-polarised, light settings) on 16 vCPUs, summing to 8.2 min.", "r²SCAN relaxation, 2 runs (10 atoms): 10 s (320 k-points, 5 steps) and 29 s (675 k-points, 4 steps) on 16 vCPUs.", "r²SCAN single point with band energies (10 atoms, 336 k-points, bands at 481 k-points): 12 s on 16 vCPUs (AMD EPYC).", "Together these used 2.5 vCPU-hours."]}}